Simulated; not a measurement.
{"formula": "TiFe4Si3", "space_group": "P4/mmm", "property": "band gap", "method": {"name": "HSE06, without phonons or spin–orbit coupling, but for the values that name the coupling", "program": "dft", "known_error": "In our tests on eight compounds of Cr, Fe, Co or Ni without moments, HSE06's gap was always wider than the measured one, by 0.5 to 2.3 eV, about as much as it lay above plain r²SCAN's."}, "notes": ["The change that spin–orbit coupling makes to the gap is from HSE06 made self-consistent with it."], "structure": {"cell": {"a": 3.924, "c": 5.552}, "sites": [["Ti", "1a", 0, 0, 0], ["Fe", "4i", 0, 0.5, 0.2594], ["Si", "1b", 0, 0, 0.5], ["Si", "1c", 0.5, 0.5, 0], ["Si", "1d", 0.5, 0.5, 0.5]], "relaxed_in": "r²SCAN", "starting_structure": "a guess, made by putting other elements into another crystal's structure, and relaxing or resizing it with learned potentials"}, "values": {"band_gap_eV": 1.12, "gap_type": "direct", "valence_top_at": "Z", "conduction_bottom_at": "Z", "least_direct_gap_eV": 1.12, "band_gap_with_spin_orbit_eV": 1.09, "least_direct_gap_with_spin_orbit_eV": 1.09}, "ground_state": {"method": "r²SCAN", "program": "dft", "energy_above_hull_meV_per_atom": 0, "band_gap_eV": 0.17, "magnetic_order": "none"}, "run_times": {"this_property": ["HSE06 single point with band energies (8 atoms, 245 k-points, bands at 6 k-points): 20 s on 16 vCPUs (AMD EPYC).", "r²SCAN+SOC single point with band energies (8 atoms, 150 k-points, with a search for the band edges over many further k-points): 8 s on 16 vCPUs (AMD EPYC).", "HSE06+SOC single point with band energies (8 atoms, 245 k-points, bands at 1 k-point): 3.4 min on 16 vCPUs (AMD EPYC).", "Together these used 62 vCPU-minutes."]}}